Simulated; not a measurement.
{"formula": "VPdB", "space_group": "Cmcm", "property": "relaxed structure and formation energy", "method": {"name": "r²SCAN", "program": "dft", "known_error": "On alloys and other crystals with few anions or none in our tests, it missed measured formation enthalpies by 0.05 eV per atom and volumes by 1.5% on average. Its competing phases and elements may have used any of our builds. Put on one zero, their energies agreed within 0.13 meV per atom in nine of ten, but about one magnetic run in fifty ended in another state."}, "notes": ["A learned potential took the relaxation's first steps, and DFT finished it. No distortion of lower symmetry was looked for, except any that an order of spins or orbitals brings, so the crystal may be unstable against one.", "The hull is built from a list of measured and predicted phases of these elements, in the same method. Most of those were relaxed by a learned potential and then loosely by DFT, which in a few left the potential's cell as it was.", "In our tests the cohesive energies of 22 transition metals missed by 0.4 eV per atom on average, and a compound carries its elements' errors in proportion.", "The states at the Fermi level are averaged over about 0.1 eV.", "Our list of phases has no other structure of this formula, so none was compared."], "values": {"formation_energy_eV_per_atom": -0.567, "energy_above_hull_meV_per_atom": 74, "cohesive_energy_eV_per_atom": 5.55, "band_gap_eV": 0.0, "states_at_fermi_level_per_eV_per_atom": 0.66, "unenhanced_sommerfeld_coefficient_mJ_per_K2_per_mol_of_atoms": 1.57, "density_g_per_cm3": 8.43, "volume_Å3_per_atom": 11.04, "magnetic_order": "none", "dimensions_of_bonding": 3, "is_polar": false, "nearest_neighbours_Å": {"B–B": 1.73, "V–B": 2.23, "Pd–B": 2.3}, "neighbours": {"V": "6 B (2 at 2.23 and 4 at 2.25 Å), 4 Pd at 2.66 Å and 6 V (2 at 2.76, 2 at 2.96 and 2 at 3.07 Å)", "Pd": "1 B at 2.30 Å, 4 V at 2.66 Å and 8 Pd (4 at 2.79, 2 at 2.96 and 2 at 3.07 Å)", "B": "2 B at 1.73 Å (117° apart), 6 V (2 at 2.23 and 4 at 2.25 Å) and 1 Pd at 2.30 Å"}, "lowest_mixture_of_other_formulas": [{"formula": "VB", "space_group": "Cmcm", "share_of_atoms": 0.6, "formation_energy_eV_per_atom": -0.917, "structure_is_from": "the Materials Project"}, {"formula": "Pd5B", "space_group": "P2_1/c", "share_of_atoms": 0.2, "formation_energy_eV_per_atom": -0.226, "structure_is_from": "the Materials Project"}, {"formula": "VPd5", "space_group": "Cmmm", "share_of_atoms": 0.2, "formation_energy_eV_per_atom": -0.224, "structure_is_from": "Alexandria"}], "energy_above_that_mixture_meV_per_atom": 74}, "structure": {"cell": {"a": 3.069, "b": 14.609, "c": 2.956}, "sites": [["V", "4c", 0, 0.0796, 0.25], ["Pd", "4c", 0, 0.3116, 0.25], ["B", "4c", 0, 0.4693, 0.25]], "relaxed_in": "r²SCAN", "before_relaxation": {"source": "a calculated one from the Alexandria database", "space_group": "Cmcm", "cell": {"a": 3.075, "b": 14.887, "c": 2.959}, "sites": [["V", "4c", 0, 0.0787, 0.25], ["Pd", "4c", 0, 0.3122, 0.25], ["B", "4c", 0, 0.4699, 0.25]]}}, "notes_on_the_results": {"notes": ["The formation energy is relative to bcc V, fcc Pd (ferromagnetic in r²SCAN, unlike the real metal; the moments lower that metal by about 10 meV per Pd atom) and α-rhombohedral B.", "No lower state came from starting with parallel or opposed spins."]}, "run_times": {"relaxation_and_ground_state": ["The learned potential PET-OMat, first guess at the structure, which DFT may not use (6 atoms): 8 s on 4 vCPUs (Intel Xeon).", "r²SCAN single point, 7 runs (6 atoms): from 6 s (128 k-points, spin-polarised) to 13 s (480 k-points, spin-polarised, light settings) on 4 vCPUs (AMD EPYC), summing to 70 s.", "r²SCAN single point, 4 runs (12 atoms, 240 k-points, spin-polarised, light settings): 6 to 12 s each on 16 vCPUs (AMD EPYC), summing to 37 s.", "r²SCAN relaxation (6 atoms, 576 k-points, 8 steps): 14 s on 4 vCPUs (AMD EPYC).", "r²SCAN single point with band energies (6 atoms, 640 k-points, bands at 550 k-points): 7 s on 16 vCPUs (AMD EPYC).", "Together these used 18 vCPU-minutes."]}}